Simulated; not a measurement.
{"series": "the reactions of one O vacancy (at O229, a vacancy of O) in a stack of La-doped HfO₂/SiO₂ on Si(001), by the reagent", "what_changes": "the reagent", "about": "These values are gathered from the members' own records, and the series may have further members that aren't given here. A pair of members is compared in the methods that have both. The methods disagree on it if two put it in opposite orders, each by more than any stated margin, and it's otherwise too close to tell if one is within that margin. Signs are counted likewise. A percentage is null where the mean size is within the margin. Agreement between methods doesn't show that they're right.", "quantities": [{"quantity": "the barrier from the start, in eV", "methods_and_checks": [{"for": ["H that leaves"], "about": "Plane-wave PAW DFT, with waves that fade out about a cutoff of 510 eV and end at 561, the one k-point (¼, ¼, ¼) and 0.01 eV of Gaussian smearing. A learned potential proposed each route, and r²SCAN and HSE06 each relaxed its ends and its elastic band, unless a member's note says otherwise. The other hybrids are single points on HSE06's path, and the other functionals on r²SCAN's. Each member has its own lowest route, so the partner atoms can differ, as well as what the series changes. A route has a start and an end. Each is this route's own local minimum, with the reactants or the products side by side, and their lowest form can lie well under it. Against 10 measured activation energies of H₂'s reaction with dangling bonds and of the H's loss, with zero-point terms, HSE06 was 0.35 eV off on average (16% of their size). That missed our marks, but beat predicting no change between like cases. The others' mean misses were: HISS 0.36 eV (17%), r²SCAN 0.39 eV (18%). At the Si and Ge of a channel, its barriers counted from H₂ in the gas were on average 0.33 eV too low (21%), and its energies to free an H atom 0.48 eV too high (18%). Some of the measured barriers count from H₂ dissolved in the oxide, which could move that first error by 0.1 eV (6%) either way. Those are all in Si, SiGe, SiC or SiO₂, and no other material's, passivant's or step's energy was checked."}, {"for": ["H₂"], "about": "Plane-wave PAW DFT, with waves that fade out about a cutoff of 510 eV and end at 561, the one k-point (¼, ¼, ¼) and 0.01 eV of Gaussian smearing. A learned potential proposed each route, and r²SCAN and HSE06 each relaxed its ends and its elastic band, unless a member's note says otherwise. The other hybrids are single points on HSE06's path, and the other functionals on r²SCAN's. Each member has its own lowest route, so the partner atoms can differ, as well as what the series changes. A route has a start and an end. Each is this route's own local minimum, with the reactants or the products side by side, and their lowest form can lie well under it. A site alone was relaxed once from the clean stack's structure, with no search for lower forms. Against 10 measured activation energies of H₂'s reaction with dangling bonds and of the H's loss, with zero-point terms, HSE06 was 0.35 eV off on average (16% of their size). That missed our marks, but beat predicting no change between like cases. The others' mean misses were: HISS 0.36 eV (17%), r²SCAN 0.39 eV (18%). At the Si and Ge of a channel, its barriers counted from H₂ in the gas were on average 0.33 eV too low (21%), and its energies to free an H atom 0.48 eV too high (18%). Some of the measured barriers count from H₂ dissolved in the oxide, which could move that first error by 0.1 eV (6%) either way. Those are all in Si, SiGe, SiC or SiO₂, and no other material's, passivant's or step's energy was checked."}], "members": [{"member": "H that leaves", "note": "The step is H in the O vacancy → the vacancy + H on a nearby anion, in a cell of charge +1. In r²SCAN another route's end, with the products placed otherwise, lies 0.06 eV under this one's, so the barrier from there is that much higher.", "HSE06": 2.81, "HISS": 3.03, "r²SCAN": 2.71}, {"member": "H₂", "note": "The step is the O vacancy + H₂ → 2 H on its cations. In r²SCAN another route's start, with the reactants placed otherwise, lies 0.14 eV under this one's, so the barrier from there is that much higher.", "HSE06": 0.27, "HISS": 0.34, "r²SCAN": 0.21, "r²SCAN+rVV10": 0.2, "RPBE": 0.24}], "agreement": {"margin": 0.05, "all methods": {"on_each_member's_sign": {"agree": 2, "disagree": 0}, "on_each_pair's_order": {"agree": 1, "disagree": 0}}, "HISS against HSE06": {"on_each_member's_sign": {"agree": 2, "disagree": 0}, "on_each_pair's_order": {"agree": 1, "disagree": 0}, "mean_difference": 0.145, "mean_absolute_difference_as_percent_of_the_mean_size": 9.4, "mean_absolute_difference_in_changes_between_members_as_percent_of_their_mean_size": 5.9}, "r²SCAN against HSE06": {"on_each_member's_sign": {"agree": 2, "disagree": 0}, "on_each_pair's_order": {"agree": 1, "disagree": 0}, "mean_difference": -0.08, "mean_absolute_difference_as_percent_of_the_mean_size": 5.2, "mean_absolute_difference_in_changes_between_members_as_percent_of_their_mean_size": 1.6}}}, {"quantity": "the reverse barrier, in eV", "methods_and_checks": [{"for": ["H that leaves"], "about": "Plane-wave PAW DFT, with waves that fade out about a cutoff of 510 eV and end at 561, the one k-point (¼, ¼, ¼) and 0.01 eV of Gaussian smearing. A learned potential proposed each route, and r²SCAN and HSE06 each relaxed its ends and its elastic band, unless a member's note says otherwise. The other hybrids are single points on HSE06's path, and the other functionals on r²SCAN's. Each member has its own lowest route, so the partner atoms can differ, as well as what the series changes. A route has a start and an end. Each is this route's own local minimum, with the reactants or the products side by side, and their lowest form can lie well under it. Against 10 measured activation energies of H₂'s reaction with dangling bonds and of the H's loss, with zero-point terms, HSE06 was 0.35 eV off on average (16% of their size). That missed our marks, but beat predicting no change between like cases. The others' mean misses were: HISS 0.36 eV (17%), r²SCAN 0.39 eV (18%). At the Si and Ge of a channel, its barriers counted from H₂ in the gas were on average 0.33 eV too low (21%), and its energies to free an H atom 0.48 eV too high (18%). Some of the measured barriers count from H₂ dissolved in the oxide, which could move that first error by 0.1 eV (6%) either way. Those are all in Si, SiGe, SiC or SiO₂, and no other material's, passivant's or step's energy was checked."}, {"for": ["H₂"], "about": "Plane-wave PAW DFT, with waves that fade out about a cutoff of 510 eV and end at 561, the one k-point (¼, ¼, ¼) and 0.01 eV of Gaussian smearing. A learned potential proposed each route, and r²SCAN and HSE06 each relaxed its ends and its elastic band, unless a member's note says otherwise. The other hybrids are single points on HSE06's path, and the other functionals on r²SCAN's. Each member has its own lowest route, so the partner atoms can differ, as well as what the series changes. A route has a start and an end. Each is this route's own local minimum, with the reactants or the products side by side, and their lowest form can lie well under it. A site alone was relaxed once from the clean stack's structure, with no search for lower forms. Against 10 measured activation energies of H₂'s reaction with dangling bonds and of the H's loss, with zero-point terms, HSE06 was 0.35 eV off on average (16% of their size). That missed our marks, but beat predicting no change between like cases. The others' mean misses were: HISS 0.36 eV (17%), r²SCAN 0.39 eV (18%). At the Si and Ge of a channel, its barriers counted from H₂ in the gas were on average 0.33 eV too low (21%), and its energies to free an H atom 0.48 eV too high (18%). Some of the measured barriers count from H₂ dissolved in the oxide, which could move that first error by 0.1 eV (6%) either way. Those are all in Si, SiGe, SiC or SiO₂, and no other material's, passivant's or step's energy was checked."}], "members": [{"member": "H that leaves", "note": "The step is H in the O vacancy → the vacancy + H on a nearby anion, in a cell of charge +1. In r²SCAN another route's end, with the products placed otherwise, lies 0.06 eV under this one's, so the barrier from there is that much higher.", "HSE06": 0.65, "HISS": 0.77, "r²SCAN": 0.51}, {"member": "H₂", "note": "The step is the O vacancy + H₂ → 2 H on its cations. In r²SCAN another route's start, with the reactants placed otherwise, lies 0.14 eV under this one's, so the barrier from there is that much higher.", "HSE06": 2.37, "HISS": 2.55, "r²SCAN": 2.3, "r²SCAN+rVV10": 2.25, "RPBE": 2.14}], "agreement": {"margin": 0.05, "all methods": {"on_each_member's_sign": {"agree": 2, "disagree": 0}, "on_each_pair's_order": {"agree": 1, "disagree": 0}}, "HISS against HSE06": {"on_each_member's_sign": {"agree": 2, "disagree": 0}, "on_each_pair's_order": {"agree": 1, "disagree": 0}, "mean_difference": 0.15, "mean_absolute_difference_as_percent_of_the_mean_size": 9.9, "mean_absolute_difference_in_changes_between_members_as_percent_of_their_mean_size": 3.5}, "r²SCAN against HSE06": {"on_each_member's_sign": {"agree": 2, "disagree": 0}, "on_each_pair's_order": {"agree": 1, "disagree": 0}, "mean_difference": -0.105, "mean_absolute_difference_as_percent_of_the_mean_size": 7.0, "mean_absolute_difference_in_changes_between_members_as_percent_of_their_mean_size": 4.1}}}, {"quantity": "the reaction energy, in eV", "methods_and_checks": [{"for": ["H that leaves"], "about": "Plane-wave PAW DFT, with waves that fade out about a cutoff of 510 eV and end at 561, the one k-point (¼, ¼, ¼) and 0.01 eV of Gaussian smearing. A learned potential proposed each route, and r²SCAN and HSE06 each relaxed its ends and its elastic band, unless a member's note says otherwise. The other hybrids are single points on HSE06's path, and the other functionals on r²SCAN's. Each member has its own lowest route, so the partner atoms can differ, as well as what the series changes. A route has a start and an end. Each is this route's own local minimum, with the reactants or the products side by side, and their lowest form can lie well under it. Against 10 measured activation energies of H₂'s reaction with dangling bonds and of the H's loss, with zero-point terms, HSE06 was 0.35 eV off on average (16% of their size). That missed our marks, but beat predicting no change between like cases. The others' mean misses were: HISS 0.36 eV (17%), r²SCAN 0.39 eV (18%). At the Si and Ge of a channel, its barriers counted from H₂ in the gas were on average 0.33 eV too low (21%), and its energies to free an H atom 0.48 eV too high (18%). Some of the measured barriers count from H₂ dissolved in the oxide, which could move that first error by 0.1 eV (6%) either way. Those are all in Si, SiGe, SiC or SiO₂, and no other material's, passivant's or step's energy was checked."}, {"for": ["H₂"], "about": "Plane-wave PAW DFT, with waves that fade out about a cutoff of 510 eV and end at 561, the one k-point (¼, ¼, ¼) and 0.01 eV of Gaussian smearing. A learned potential proposed each route, and r²SCAN and HSE06 each relaxed its ends and its elastic band, unless a member's note says otherwise. The other hybrids are single points on HSE06's path, and the other functionals on r²SCAN's. Each member has its own lowest route, so the partner atoms can differ, as well as what the series changes. A route has a start and an end. Each is this route's own local minimum, with the reactants or the products side by side, and their lowest form can lie well under it. A site alone was relaxed once from the clean stack's structure, with no search for lower forms. Against 10 measured activation energies of H₂'s reaction with dangling bonds and of the H's loss, with zero-point terms, HSE06 was 0.35 eV off on average (16% of their size). That missed our marks, but beat predicting no change between like cases. The others' mean misses were: HISS 0.36 eV (17%), r²SCAN 0.39 eV (18%). At the Si and Ge of a channel, its barriers counted from H₂ in the gas were on average 0.33 eV too low (21%), and its energies to free an H atom 0.48 eV too high (18%). Some of the measured barriers count from H₂ dissolved in the oxide, which could move that first error by 0.1 eV (6%) either way. Those are all in Si, SiGe, SiC or SiO₂, and no other material's, passivant's or step's energy was checked."}], "members": [{"member": "H that leaves", "note": "The step is H in the O vacancy → the vacancy + H on a nearby anion, in a cell of charge +1. In r²SCAN another route's end, with the products placed otherwise, lies 0.06 eV under this one's, so the barrier from there is that much higher.", "HSE06": 2.15, "HISS": 2.27, "r²SCAN": 2.19}, {"member": "H₂", "note": "The step is the O vacancy + H₂ → 2 H on its cations. In r²SCAN another route's start, with the reactants placed otherwise, lies 0.14 eV under this one's, so the barrier from there is that much higher.", "HSE06": -2.09, "HISS": -2.21, "r²SCAN": -2.09, "r²SCAN+rVV10": -2.05, "RPBE": -1.9}], "agreement": {"margin": 0.05, "all methods": {"on_each_member's_sign": {"agree": 2, "disagree": 0}, "on_each_pair's_order": {"agree": 1, "disagree": 0}}, "HISS against HSE06": {"on_each_member's_sign": {"agree": 2, "disagree": 0}, "on_each_pair's_order": {"agree": 1, "disagree": 0}, "mean_difference": 0.0, "mean_absolute_difference_as_percent_of_the_mean_size": 5.7, "mean_absolute_difference_in_changes_between_members_as_percent_of_their_mean_size": 5.7}, "r²SCAN against HSE06": {"on_each_member's_sign": {"agree": 2, "disagree": 0}, "on_each_pair's_order": {"agree": 1, "disagree": 0}, "mean_difference": 0.02, "mean_absolute_difference_as_percent_of_the_mean_size": 0.9, "mean_absolute_difference_in_changes_between_members_as_percent_of_their_mean_size": 0.9}}}]}